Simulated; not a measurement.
{"formula": "CrV2O6", "space_group": "C2/m", "property": "electric field gradients and quadrupole couplings", "method": {"name": "r²SCAN+U (U = 1 eV on Cr and 1 eV on V)", "program": "dft", "known_error": "In our tests on 74 crystals, none a known magnet or with a U, 83 quadrupole couplings lay typically 10% from the measured ones, but small ones can be far off, and in four salts with nearly degenerate d orbitals Fe's Mössbauer splittings were mostly 1.6 to 3 times too large."}, "notes": ["The gradients are for atoms at rest. Vzz is the tensor's principal value of largest size. A coupling is the size of eQVzz/h, for the isotope's tabulated quadrupole moment Q (Stone, IAEA, INDC(NDS)-0833, 2021). A site's number counts its element's sites in the structure's order.", "The gradients are those of the magnetic state, whose order, uneven filling of the orbitals or slight distortion can give a site a gradient or an asymmetry that the structure's symmetry forbids. Where it makes a site's atoms differ, the largest is given. An NQR line leaves out the hyperfine field of that order, which would split it.", "The remaining notes are on the crystal's structure and ground state.", "r²SCAN+U can choose the wrong magnetic order, or give one to a crystal that really has none."], "caution": "Some of these results are doubtful; see the notes after them.", "values": {"sites": {"Cr": {"Vzz_1e21_V_per_m2": -4.58, "asymmetry": 0.77, "isotope": "53Cr", "quadrupole_coupling_size_MHz": 16.6, "highest_NQR_line_MHz": 9.09}, "V": {"Vzz_1e21_V_per_m2": 7.22, "asymmetry": 0.91, "Vzz_axis": "along c", "isotope": "51V", "quadrupole_coupling_size_MHz": 9.08, "highest_NQR_line_MHz": 1.77}, "O1": {"Vzz_1e21_V_per_m2": 3.0, "asymmetry": 0.64, "isotope": "17O", "quadrupole_coupling_size_MHz": 1.85, "highest_NQR_line_MHz": 0.521}, "O2": {"Vzz_1e21_V_per_m2": 3.51, "asymmetry": 0.28, "isotope": "17O", "quadrupole_coupling_size_MHz": 2.17, "highest_NQR_line_MHz": 0.641}, "O3": {"Vzz_1e21_V_per_m2": -2.94, "asymmetry": 0.15, "isotope": "17O", "quadrupole_coupling_size_MHz": 1.82, "highest_NQR_line_MHz": 0.544}}}, "structure": {"cell": {"a": 9.352, "b": 3.469, "c": 6.488, "beta": 115.53}, "sites": [["Cr", "2a", 0, 0, 0], ["V", "4i", 0.1806, 0, 0.6386], ["O", "4i", 0.0258, 0, 0.7152], ["O", "4i", 0.2993, 0, 0.4241], ["O", "4i", 0.3565, 0, 0.8949]], "relaxed_in": "r²SCAN+U (U = 1 eV on Cr and 1 eV on V)", "starting_structure": "a calculated one from the Alexandria database"}, "ground_state": {"method": "r²SCAN+U", "program": "dft", "energy_above_hull_meV_per_atom": 96, "magnetic_order": "ferromagnetic", "kind_of_order_is_decided_in_this_method": false}, "notes_on_the_results": {"notes": ["By Löwdin's projections, V's d orbitals hold 3.19 electrons, and dxy + dx²−y² − (dxz + dyz)/2 − dz² is +0.20, with z along the axis of Vzz. These counts move charge from anions to cations, so they compare only between sites with like neighbours, and to about 0.03 electron. A positive imbalance makes Vzz more positive, but uneven p orbitals, which aren't counted, often outweigh it.", "At Cr, O1, O2 and O3, a coarser mesh of k-points may change the gradient by up to a quarter, or by 0.04 × 10²¹ V/m² where it is small.", "Where the asymmetry is near 1, Vzz's sign and axis say little.", "The remaining notes are on the crystal's structure and ground state.", "Another structure of this formula, one built by analogy with a form of CrTa₂O₆, in space group Pc, lies 65 meV per atom below the crystal.", "The magnetic order is undecided, since the lowest states are too close to rank with confidence.", "The electrons with a U may settle in several states, and this is the lowest that a search found in this cell.", "The crystal comes out as a metal with its U, which suits insulators: a U favours moments, and an order of charges or orbitals that would open a gap can be missed."]}, "run_times": {"this_property": ["r²SCAN+U single point with electric field gradients, 2 runs (9 atoms, spin-polarised): 92 s (4,200 k-points) and 1.9 min (2,112 k-points) on 16 vCPUs.", "r²SCAN+U single point (9 atoms, 960 k-points, spin-polarised): 46 s on 16 vCPUs (Intel Xeon).", "Together these used 67 vCPU-minutes."]}}